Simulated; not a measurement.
{"material": "amorphous Sb₅₃Te₂₆Se₂₁", "nominal_atomic_percent": {"Sb": 53.0, "Se": 21.0, "Te": 26.0}, "how_its_cells_were_made": "A learned potential (a NEP) cooled 6 melts of about 100 atoms (starting temperature 1200 K) at 0.7 to 6.3 K/ps, under 0.3 GPa, and another, PET-MAD, annealed them. VASP, in r²SCAN+rVV10 without spin, then relaxed each glass's atoms and volume at 0 K. The melts were cooled under a load, which was chosen to bring six trial glasses near their measured densities. So fast a quench leaves more disorder than a real glass has, and the composition may really crystallise or unmix.", "cell": "Number 2 of 6. One cell's values scatter about the glass's.", "atoms_in_the_cell": {"Sb": 54, "Se": 21, "Te": 26}, "structure": {"method": "A learned potential's quench, last relaxed in r²SCAN+rVV10 by our DFT code.", "cubic_cell_side_angstrom": 14.915, "positions_angstrom": {"Sb": [[5.75, 5.43, 6.47], [5.9, 0.94, 6.88], [13.36, 2.04, 9.89], [3.66, 7.79, 14.05], [10.36, 8.38, 14.2], [7.2, 5.21, 1.96], [7.08, 2.15, 13.05], [0.28, 11.28, 13.09], [7.08, 12.38, 2.87], [14.26, 0.14, 0.3], [3.83, 7.1, 8.01], [1.35, 13.15, 3.69], [9.66, 5.8, 6.23], [0.72, 6.9, 11.42], [9.28, 11.15, 4.44], [4.74, 0.53, 12.46], [10.32, 13.78, 4.86], [2.89, 2.05, 2.11], [10.9, 11.0, 2.05], [10.43, 1.57, 7.03], [9.76, 4.0, 10.89], [8.56, 14.58, 12.74], [12.07, 6.01, 2.06], [11.44, 3.83, 8.51], [5.55, 9.34, 2.28], [13.85, 4.23, 6.37], [11.74, 8.9, 6.66], [9.47, 8.96, 10.51], [4.15, 12.13, 6.33], [1.59, 4.94, 5.25], [14.5, 11.09, 10.25], [14.05, 0.05, 6.66], [2.79, 2.42, 5.9], [14.26, 8.28, 5.37], [5.38, 6.06, 12.32], [10.59, 1.23, 11.35], [3.59, 12.05, 0.07], [14.24, 3.88, 13.59], [1.66, 9.39, 9.0], [1.54, 4.67, 2.36], [12.69, 11.39, 7.66], [9.52, 0.41, 1.1], [0.82, 0.03, 11.08], [12.28, 7.23, 9.05], [6.53, 13.92, 10.76], [6.94, 3.81, 10.19], [5.87, 2.86, 0.72], [10.06, 12.21, 8.55], [9.82, 3.86, 14.08], [14.14, 8.08, 1.47], [2.85, 8.45, 5.09], [1.13, 10.39, 6.35], [5.95, 8.94, 8.79], [3.08, 1.71, 10.32]], "Se": [[12.44, 1.66, 5.3], [8.97, 9.87, 8.08], [13.16, 8.52, 11.11], [12.35, 14.67, 8.61], [0.3, 2.29, 7.99], [12.87, 9.31, 14.47], [11.65, 1.81, 13.68], [4.55, 3.39, 7.77], [7.03, 8.68, 11.3], [0.86, 6.01, 13.91], [0.94, 13.23, 9.12], [12.07, 5.9, 4.8], [4.58, 2.68, 4.01], [1.01, 13.12, 1.06], [7.48, 5.79, 8.42], [12.77, 12.68, 5.35], [2.26, 9.01, 12.23], [3.87, 13.54, 4.06], [7.96, 7.16, 4.96], [14.27, 4.38, 11.02], [13.55, 9.85, 3.29]], "Te": [[4.05, 10.91, 9.48], [8.64, 3.25, 5.47], [9.88, 3.17, 1.96], [3.89, 14.64, 8.47], [7.77, 0.21, 3.32], [7.77, 6.26, 14.31], [2.59, 12.88, 12.38], [4.72, 6.64, 2.23], [1.32, 1.75, 13.88], [5.6, 9.87, 14.31], [6.83, 13.03, 6.55], [13.84, 3.71, 2.03], [13.25, 13.44, 13.12], [9.73, 8.32, 2.02], [4.02, 4.05, 13.89], [10.31, 11.58, 11.33], [7.68, 1.08, 9.15], [11.76, 5.95, 13.8], [0.7, 1.01, 3.73], [5.38, 14.05, 0.4], [5.42, 9.63, 5.62], [3.22, 5.51, 10.28], [14.8, 6.43, 8.02], [8.63, 12.06, 0.52], [2.75, 9.85, 2.52], [11.74, 14.18, 2.44]]}}, "density": {"method": "The volume that VASP's r²SCAN+rVV10 gave after the learned potential's quench.", "known_error": "It was about 4% under the measured density in 32 chalcogenide glasses and films.", "g_per_cm3": 5.78}, "thermal_conductivity": {"method": "Calculated by the harmonic theory of Allen and Feldman, in r²SCAN+rVV10 without spin, by our plane-wave PAW DFT code. That relaxed the cell's atoms again at its volume, to 0.003 eV/Å, and found its force constants by perturbation theory, at 300 eV and Γ. They were interpolated to 4×4×4 wavevectors. The long-ranged forces of the Born charges are left out in this cell, where the filled and empty levels at that k-point, which may be a defect's, lie within 0.5 eV, and the levels there are smeared by 0.05 eV. A mode's diffusivity sums its couplings to the others by the heat flux, and we gave that sum's delta function a Gaussian's standard deviation of 0.28 meV, which is four spacings of the lower half of the modes. The modes have Bose–Einstein statistics, and the structure is frozen at every temperature. Anharmonicity, the long free paths of sound waves, any electrons' heat and a film's interfaces are left out.", "known_error": "It usually reads low, and it failed its check on changes. For about 35 chalcogenide glasses and films at room temperature, it gave a median of about 0.75 of the measured value, and 0.6 to 1.15 for eight in ten. Most bulk selenides read about 0.7, as did Ge₂Sb₂Te₅, the best-measured film, while one laboratory's films and two Te-rich glasses mostly read high. It followed the changes among bulk Ge–Ga–Se glasses, but among like tellurides it did worse than assuming none. Other temperatures are unchecked, and many such glasses soften or crystallise below 600 K.", "cautions": ["Some of these results are doubtful; see the notes after them."], "at_300_k_w_per_m_k": 0.17, "along_x_y_and_z_at_300_k_w_per_m_k": [0.17, 0.179, 0.161], "by_temperature_w_per_m_k": {"100 K": 0.157, "150 K": 0.165, "200 K": 0.168, "250 K": 0.169, "300 K": 0.17, "400 K": 0.171, "500 K": 0.171, "600 K": 0.171}, "notes_on_the_results": {"cautions": ["In this cell, some interpolated modes away from Γ are imaginary, and are left out.", "In this cell, halving or doubling the Gaussian changes the value at 100 K by 11%."]}}, "notes_on_the_results": {"remarks": ["3 of the 6 melts showed Bragg peaks at first, and ended amorphous only when cooled again, faster."]}, "run_times": ["r²SCAN+rVV10 relaxation, perturbation theory and Allen–Feldman sums in our DFT code (101 atoms): 3,259 s on 16 vCPUs (AMD EPYC)."]}